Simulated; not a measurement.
{"formula": "Y2O2(O2)", "space_group": "C2/m", "property": "Seebeck coefficient against doping and temperature", "of": {"carriers": "holes"}, "method": {"name": "Boltzmann equation at a constant relaxation time, on r²SCAN's bands with spin–orbit coupling", "program": "The DFT code and BoltzTraP2 26.3.1"}, "notes": ["BoltzTraP2 interpolated the bands from 428 k-points that symmetry leaves distinct, and misses further points near the edges by about 1 meV.", "Each mass is that of one parabolic band with as many holes and the same conductivity or Seebeck coefficient.", "The values without an axis are for grains of all orientations side by side. In so low a symmetry the axes are the conductivity's principal ones, which are found anew at each doping and temperature.", "While one sign of carrier conducts, the coefficient depends on how the relaxation time changes with energy, and not on its length. The second set of values has scattering in proportion to the density of states, which in doped crystals missed measurements by more, nearly always falling short, and sometimes had the wrong sign.", "Doping only moves the Fermi level in the static crystal's bands, which is crude at 10²¹ per cm³. Phonon drag and polarons are left out, and whether the crystal can be so doped or so heated isn't calculated.", "The remaining notes are on the crystal's structure and ground state.", "The gap in r²SCAN is typically 20 to 30% too narrow, by our tests."], "caution": "Some of these results are doubtful; see the notes after them.", "values": {"net_doping_per_cm3": [1e+18, 1e+19, 1e+20, 1e+21], "seebeck_coefficient_microvolt_per_K": {"300 K": [710, 512, 318, 146], "600 K": [806, 608, 410, 219], "900 K": [851, 653, 455, 259]}, "seebeck_coefficient_with_scattering_by_density_of_states_microvolt_per_K": {"300 K": [624, 426, 235, 86], "600 K": [737, 539, 343, 160], "900 K": [802, 604, 406, 217]}, "seebeck_coefficient_by_axis_microvolt_per_K": {"best conducting": {"300 K": [704, 506, 312, 141], "600 K": [819, 621, 423, 230], "900 K": [863, 664, 466, 270]}, "second": {"300 K": [724, 526, 332, 157], "600 K": [798, 599, 402, 210], "900 K": [842, 643, 445, 250]}, "third": {"300 K": [676, 478, 283, 112], "600 K": [774, 576, 379, 191], "900 K": [826, 627, 430, 236]}}, "conductivity_over_relaxation_time_1e18_per_ohm_m_s": {"300 K": [0.013, 0.13, 1.3, 12], "600 K": [0.01, 0.1, 1.0, 9.7], "900 K": [0.0084, 0.084, 0.84, 8.0]}, "conductivity_over_relaxation_time_by_axis_1e18_per_ohm_m_s": {"best conducting": {"300 K": [0.019, 0.19, 1.9, 17], "600 K": [0.015, 0.15, 1.5, 14], "900 K": [0.013, 0.13, 1.3, 12]}, "second": {"300 K": [0.017, 0.17, 1.7, 16], "600 K": [0.014, 0.14, 1.4, 13], "900 K": [0.011, 0.11, 1.1, 10]}, "third": {"300 K": [0.0038, 0.038, 0.37, 2.7], "600 K": [0.0023, 0.023, 0.22, 1.9], "900 K": [0.0016, 0.016, 0.16, 1.5]}}, "fermi_level_below_the_valence_band_top_eV": {"300 K": [-0.14, -0.08, -0.02, 0.06], "600 K": [-0.36, -0.24, -0.12, 0.01], "900 K": [-0.59, -0.42, -0.24, -0.05]}, "conductivity_mass_in_electron_masses": {"300 K": [2.1, 2.1, 2.2, 2.4], "600 K": [2.7, 2.7, 2.7, 2.9], "900 K": [3.3, 3.3, 3.4, 3.5]}, "seebeck_mass_in_electron_masses": {"300 K": [5.3, 5.4, 5.4, 5.9], "600 K": [5.6, 5.6, 5.6, 5.6], "900 K": [5.3, 5.3, 5.3, 5.3]}, "highest_power_factor_over_relaxation_time_1e10_W_per_m_K2_s": {"300 K": 25, "600 K": 46, "900 K": 54}, "doping_at_that_power_factor_per_cm3": {"300 K": 1e+21, "600 K": 1e+21, "900 K": 1e+21}, "seebeck_coefficient_at_that_power_factor_microvolt_per_K": {"300 K": 146, "600 K": 219, "900 K": 259}, "gap_of_these_bands_eV": 4.36}, "structure": {"cell": {"a": 6.697, "b": 3.751, "c": 6.188, "beta": 96.79}, "sites": [["Y", "4i", 0.1875, 0, 0.2294], ["O", "4i", 0.1477, 0, 0.8546], ["O", "4i", 0.4104, 0, 0.559]], "relaxed_in": "r²SCAN", "starting_structure": "a calculated one from the Open Quantum Materials Database"}, "ground_state": {"method": "r²SCAN", "program": "dft", "energy_above_hull_meV_per_atom": 1, "magnetic_order": "none"}, "notes_on_the_results": {"notes": ["The bands have a gap of 4.36 eV, against a gap of 4.36 eV without spin–orbit coupling.", "Within 0.3 eV of their top, the valence bands have maxima at the zone-boundary point k = (0.5, 0.5, −0.5) (2 valleys), at the zone-boundary point k = (1, 0, −0.5) (one valley, 0.04 eV lower) and at the zone-boundary point k = (1, 0, −0.5) (one valley, 0.16 eV lower). Here k is in the reciprocal axes of the conventional cell. Valleys with a barrier of under 15 meV between them count as one.", "The highest power factor is sought among the dopings of 10¹⁷ to 10²¹ per cm³ that give the coefficient the carriers' own sign, and leave the Fermi level within 0.5 eV of the gap. At 300, 600 and 900 K it is still rising at one of those limits."], "on_the_method": {"known_error": "In our only tests with gaps over 1 eV in r²SCAN, on three oxides and TiCoSb, whose gaps reach 2.2 eV, it fell short of all 14 measured coefficients, typically by a third."}}, "run_times": {"this_property": ["r²SCAN+SOC single point with band energies, 2 runs (6 atoms, 120 k-points): 9 s (bands at 141 k-points) and 12 s (bands at 302 k-points) on 16 vCPUs (AMD EPYC).", "r²SCAN+SOC single point with band energies (6 atoms, 120 k-points, bands at 25 k-points): 10 s on 4 vCPUs (AMD EPYC).", "BoltzTraP2, band interpolation and Boltzmann transport (6 atoms, 6 bands, 428 irreducible k-points): 10 s on 4 vCPUs (Intel Xeon).", "BoltzTraP2, band interpolation and search for valleys (6 atoms, 6 bands, 428 irreducible k-points): 6 s on 4 vCPUs (Intel Xeon).", "Together these used 7.3 vCPU-minutes."]}}